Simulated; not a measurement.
{"formula": "BeAlB", "space_group": "F-43m", "property": "optical response and colour of a metal", "method": {"name": "r²SCAN", "program": "dft", "known_error": "In our tests on 21 metals, its reflectance near 633 nm missed the measured one by 4 percentage points in the median, but by 19 to 28 in copper, TiN and AuAl₂, and in an earlier test by 38 in VN."}, "notes": ["The spectrum is that of independent particles, without local fields or spin–orbit coupling. The free electrons' damping isn't calculated, but taken as 0.1 eV. The transitions between bands are smeared by 0.1 eV, and their lifetimes, which would smooth peaks and dips, are left out.", "A reflectance is a flat surface's at normal incidence, and the colour is that of its mirror reflection in daylight. They and ε are means over polarisations. The film is free-standing and has that mean ε, and the sunlight is AM1.5G. The sphere is far smaller than the wavelength, and a value for a range is a mean over photon energy."], "caution": "Some of these results are doubtful; see the notes after them.", "values": {"unscreened_plasma_energy_of_free_electrons_eV": null, "lowest_plasmon_eV": null, "interband_onset_eV": 2.59, "reflectance_percent": {"450 nm": 39, "550 nm": 35, "633 nm": 33, "650 nm": 33}, "permittivity_at_633_nm": {"ε1": 14, "ε2": 0.0}, "interband_ε2": {"0.5 eV": 0.06, "0.75 eV": 0.01, "1 eV": 0.02, "1.25 eV": 0.01, "1.5 eV": 0.0, "2 eV": 0.0, "3 eV": 4.0, "5 eV": 35}, "colour_CIELAB": {"L*": 65, "a*": 0, "b*": -5, "C*": 5}, "sunlight_absorbed_by_an_opaque_piece_percent": 67, "daylight_through_a_10_nm_film_percent": 63, "absorption_of_a_small_sphere_in_water_um2_per_um3": {"400 to 700 nm": 0.82, "700 to 1350 nm": 0.02}, "mean_interband_ε2_from_800_to_2500_nm": 0.02}, "structure": {"cell": {"a": 4.95}, "sites": [["Be", "4a", 0, 0, 0], ["Al", "4b", 0.5, 0.5, 0.5], ["B", "4c", 0.25, 0.25, 0.25]], "relaxed_in": "r²SCAN", "starting_structure": "a calculated one from the Materials Project"}, "ground_state": {"method": "r²SCAN", "program": "dft", "energy_above_hull_meV_per_atom": 0, "magnetic_order": "none"}, "notes_on_the_results": {"notes": ["In this method it is a semimetal, whose few free carriers depend on how the Fermi level is smeared. Their plasma energy comes out about 0.6 eV, which is too rough to count as a value, and the plasmon gets none either.", "Up to 8 eV, the mean ε₂ of the transitions between bands has a local peak of 75 at 4.8 eV. It first reaches 1 at 2.59 eV.", "The absorption of a small sphere of it in water has no strong, clear peak between 0.5 and 5 eV, but rises to 14 μm² per μm³ by 5 eV. The sphere's plasmon needs ε₁ near −3.5 and a small ε₂.", "The remaining notes are on the crystal's structure and ground state.", "The ground state's bands, in r²SCAN, touch or overlap only slightly, and that functional can close a real gap."]}, "run_times": {"this_property": ["r²SCAN single point with independent-particle optics (3 atoms, 2,000 k-points, 12 empty bands): 8 s on 4 vCPUs (AMD EPYC)."]}}